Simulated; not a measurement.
{"formula": "Sr2GaSiP", "space_group": "P2_1/m", "property": "point defect", "of": {"defect": "P vacancy"}, "method": {"name": "r²SCAN+rVV10 supercell at one k-point, searched from several starting structures in PBEsol, corrected for its size, and set against HSE06's band edges", "program": "VASP 6.6.1, with our DFT code for the band edges and the permittivity, and pydefect 0.10.1 for the correction", "known_error": "Seven anion vacancies' levels were 0.6 eV from measured ones on average; formation energies were 0.5 eV off for Schottky and Frenkel pairs, nearly all in halides, and a like calculation of neutral oxygen vacancies was 0.8 eV off."}, "notes": ["Charges from +3 to +1 were calculated, in a supercell of 50 atoms whose images lie 10.9 Å apart. There, at one mean-value k-point, away from Γ, VASP relaxed five defect structures with PBEsol, and then, with r²SCAN+rVV10, the best at each charge that the defect held. A relaxation stops, often at its first step in the second functional, once it is predicted to gain under 4 meV more in the first or 8 meV in the second, and that gain is counted. One that runs out of steps may have up to 50 meV left. The size correction (after Kumagai and Oba) uses a static permittivity of 17 to 26 by axis."], "caution": "Some of these results are doubtful; see the notes after them.", "structure": {"cell": {"a": 7.446, "b": 4.199, "c": 9.317, "beta": 107.5}, "sites": [["Sr", "2e", 0.1842, 0.25, 0.4029], ["Sr", "2e", 0.231, 0.25, 0.964], ["Ga", "2e", 0.5024, 0.25, 0.7344], ["Si", "2e", 0.68, 0.25, 0.3004], ["P", "2e", 0.823, 0.25, 0.8232]], "relaxed_in": "r²SCAN+rVV10", "starting_structure": "a calculated one from the Alexandria database"}, "values": {"host_band_gap_eV": 0.44, "stable_charges": [1, 0], "further_charges_may_be_stable": true, "transition_levels": [{"charges": "+1/0", "above_valence_band_eV": 0.43, "below_conduction_band_eV": 0.01, "kind": "shallow donor"}], "formation_energy_with_fermi_level_at_valence_band_top_eV": {"+2": 0.26, "+1": -0.09, "0": 0.34}, "formation_energy_with_fermi_level_in_mid_gap_eV": 0.13, "growth_for_these_energies": {"favours_the_defect": "most", "chemical_potentials_from_elements_at_0_K_eV": {"P": -1.78}, "in_equilibrium_with": ["the phases into which the crystal would decompose, in its place", "solid Sr₃P₂ from the Materials Project", "solid SrGaSi from the Materials Project", "solid Sr₂Ga₃Si from OQMD", "solid Sr₄SiP₄ from the Materials Project"]}}, "ground_state": {"method": "r²SCAN+rVV10", "program": "our DFT code", "energy_above_hull_meV_per_atom": 102, "magnetic_order": "none"}, "notes_on_the_results": {"notes": ["Aligned by the mean electrostatic potential, HSE06's valence-band top lies 0.21 eV below r²SCAN+rVV10's, and its conduction-band bottom 0.11 eV above r²SCAN+rVV10's, whose gap is 0.12 eV with the supercell's settings. Unless it is said below, a deep level stays put while those edges move, so its depth changes by that edge's shift.", "The level (+1/0) is shallow: no supercell had that charge, and a hydrogen-like model with a calculated band mass of 0.42 free-electron masses binds it by roughly 0.013 eV.", "At a charge of +1, its nearest Ga (at first 2.28 Å away) moves about 0.35 Å inwards.", "These energies put the crystal 102 meV per atom above its competing phases of other formulas, so it is taken as level with them, which narrows the chemical potentials' range or fixes them.", "No run was made at a charge of 0, so a deeper state there isn't ruled out. No run was made at a negative charge, since the search stops where PBEsol shows no level of the defect's own for more electrons, so such a state isn't ruled out.", "These numbers aren't settled, and are only for information. With the Fermi level at the valence-band top, the formation energy came out at 1.34 eV at a charge of +3.", "With the Fermi level less than 0.09 eV above the valence-band top its energy is below zero, so it would form until it had pushed the Fermi level back. No growth is in equilibrium with so unstable a crystal. Its own atoms' chemical potentials are on average 0.10 eV higher than those that are used, and one element's may be many times that, which would shift the formation energies, but not the levels.", "The remaining notes are on the crystal's structure and ground state.", "In r²SCAN+rVV10, a gap as narrow as this crystal's is often half the real one, or less."]}, "run_times": {"this_property": ["Our DFT code, r²SCAN single point, 2 runs (10 atoms): 6 s (36 k-points) and 14 s (144 k-points) on 4 vCPUs (AMD EPYC).", "Our DFT code, r²SCAN single point with band energies (10 atoms, 90 k-points, bands at 157 k-points): 9 s on 16 vCPUs (AMD EPYC).", "Our DFT code, r²SCAN single point with band energies, 2 runs (10 atoms): 15 s (90 k-points, bands at 35 k-points) and 36 s (72 k-points, bands at 4 k-points) on 4 vCPUs.", "Our DFT code, HSE06 single point with band energies, 4 runs (10 atoms, 70 k-points): from 1.9 min (bands at 4 k-points) to 9.0 min (bands at 8 k-points) on 16 vCPUs, summing to 18 min.", "Our DFT code, r²SCAN DFPT Γ-point phonons, permittivity and Born charges with their ground state (10 atoms, 144 k-points, further k-points of its own for the field's response): 3.4 min on 16 vCPUs (AMD EPYC).", "pydefect, finite-size charge corrections, 8 runs: 3 s each on 4 vCPUs (AMD EPYC), summing to 24 s.", "Its runs, timed or not, include those on the perfect crystal, and any on an element, but not those behind its hull of competing phases."]}}